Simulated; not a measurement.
{"formula": "Pd3Cu2Au4", "space_group": "C2/m", "property": "Bader charges", "method": {"name": "r²SCAN, with Bader's analysis of the density", "program": "our DFT code", "known_error": "In our tests on over 100 crystals, our DFT code's and VASP's mean charges of an element differed by 0.01 e in the median, and by about 0.3 e at most, in perchlorates, where our DFT code's match a calculation with all the electrons."}, "notes": ["A Bader charge is not an oxidation state: in a salt it's usually smaller, and in an alloy it also counts how the atoms share the space.", "Our own script averages the atoms' charges, and gives any maximum of the density on a bond between two like atoms of a non-metal or metalloid to those atoms.", "Electrons between the atoms, as in an electride, count as an atom's unless the density has a maximum there.", "The values leave out spin–orbit coupling."], "values": {"mean_charges_e": {"Pd": -0.02, "Cu": 0.36, "Au": -0.17}, "mean_basin_volumes_Å3": {"Pd": 15.3, "Cu": 11.2, "Au": 17.5}}, "structure": {"cell": {"a": 11.952, "b": 3.973, "c": 6.154, "beta": 108.91}, "sites": [["Pd", "2a", 0, 0, 0], ["Pd", "4i", 0.1164, 0, 0.681], ["Cu", "4i", 0.3344, 0, 0.0014], ["Au", "4i", 0.2226, 0, 0.3132], ["Au", "4i", 0.4473, 0, 0.6737]], "relaxed_in": "r²SCAN", "starting_structure": "a calculated one from the Alexandria database"}, "ground_state": {"method": "r²SCAN", "program": "our DFT code", "energy_above_hull_meV_per_atom": 18, "magnetic_order": "none"}, "run_times": {"this_property": ["Our DFT code, r²SCAN single point with Bader charges (9 atoms, 720 k-points): 21 s on 16 vCPUs (AMD EPYC)."]}}